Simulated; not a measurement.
{"formula": "AlTi4N3", "space_group": "P6_3/mmc", "property": "relaxed structure and ground state", "method": {"name": "B3LYP", "program": "dft", "in_general": "The crystal is relaxed with density functional theory in a plane-wave PAW code, using B3LYP, a hybrid functional that was fitted to molecules, with a fifth of exact exchange, with spin. DFT starts from a learned potential's guess (PET-MAD or PET-OMat) where that lies near the starting structure, and from the starting structure too where the guess goes far. A few collinear magnetic orders are tried wherever a moment survives, and the relaxation keeps the starting symmetry unless such an order lowers it. All this is at 0 K, for perfectly ordered crystals, without zero-point energy, spin–orbit coupling, a Hubbard U or long-range dispersion forces. Here r²SCAN relaxes each crystal first and searches its magnetic orders. B3LYP then relaxes it again on a coarser k-mesh, and its energy is corrected to the usual mesh by the change that r²SCAN shows between the two. In HSE06, where we tested it, that leaves an error of about 2 meV per atom in an insulator, and up to 20 in a metal. Where both functionals give a crystal no moments and a gap of over 0.15 eV, and r²SCAN shows that the coarser mesh displaces its structure, that is corrected in the same way."}, "notes": ["B3LYP began from r²SCAN's result, and ran on a coarser k-mesh. Its energy is corrected to the usual mesh by the change that r²SCAN shows between the two, which in a metal leaves it uncertain by 5 to 20 meV per atom."], "values": {"volume_Å3_per_atom": 11.37, "density_g_per_cm3": 4.76, "band_gap_eV": 0.0, "magnetic_order": "none"}, "structure": {"cell": {"a": 2.996, "c": 23.398}, "sites": [["Al", "2c", "1/3", "2/3", 0.25], ["Ti", "4e", 0, 0, 0.1547], ["Ti", "4f", "1/3", "2/3", 0.0541], ["N", "2a", 0, 0, 0], ["N", "4f", "1/3", "2/3", 0.6055]], "relaxed_in": "B3LYP", "starting_structure": "a measured one from the Crystallography Open Database", "before_relaxation": {"space_group": "P6_3/mmc", "cell": {"a": 2.991, "c": 23.396}, "sites": [["Al", "2c", "1/3", "2/3", 0.25], ["Ti", "4e", 0, 0, 0.1547], ["Ti", "4f", "1/3", "2/3", 0.0542], ["N", "2a", 0, 0, 0], ["N", "4f", "1/3", "2/3", 0.605]]}}, "measured": ["Measured at an unlisted temperature: a = 2.991 Å and c = 23.396 Å (Rawn et al., Materials Research Bulletin 35, 1785, 2000; COD 1526338). The relaxed volume is 0.3% larger. In the measured cell, the relaxed fractional coordinates put every atom within 0.02 Å of its measured place."], "notes_on_the_results": {"notes": ["Relaxed AlTi₄N₃: space group P6_3/mmc, 16 atoms in the primitive cell, 11.37 Å³ per atom, 4.76 g/cm³", "Neighbours: Al has 6 Ti at 2.82 Å and 6 Al at 3.00 Å [anticuboctahedron]. Ti1 has 3 N at 2.08 Å, 3 Al at 2.82 Å and 9 Ti (3 at 2.92 and 6 at 3.00 Å). Ti2 has 6 N (3 at 2.11 and 3 at 2.14 Å) and 12 Ti (3 at 2.92, 6 at 3.00 and 3 at 3.07 Å) [TiN₆ octahedron]. N1 has 6 Ti at 2.14 Å. N2 has 6 Ti (3 at 2.08 and 3 at 2.11 Å).", "Formation energy: −1.524 eV per atom, from fcc Al (space group Fm-3m), hcp Ti (space group P6_3/mmc) and N₂ molecules.", "Magnetism: no moments. No lower state with moments came from a search in r²SCAN, or from a start with high spins in B3LYP.", "r²SCAN had relaxed the crystal to 11.25 Å³ per atom.", "Band gap (B3LYP): none, so it is a metal."]}, "run_times": {"this_calculation": ["r²SCAN single point, 5 runs (16 atoms): from 5 s (162 k-points) to 38 s (288 k-points, spin-polarised, light settings) on 4 vCPUs (AMD EPYC), summing to 96 s.", "r²SCAN single point, 2 runs (16 atoms, 867 k-points): 5 to 13 s each on 16 vCPUs (AMD EPYC).", "r²SCAN relaxation (16 atoms, 294 k-points, 6 steps): 21 s on 16 vCPUs (AMD EPYC).", "B3LYP single point, 4 runs (16 atoms, 162 k-points): from 80 s to 4.6 min (spin-polarised) on 16 vCPUs, summing to 11 min.", "PBEsol+U single point (16 atoms, 25 k-points, spin-polarised): 11 s on 4 vCPUs (AMD EPYC).", "B3LYP relaxation (16 atoms, 162 k-points, 5 steps): 4.8 min on 16 vCPUs (AMD EPYC).", "Together these used 4.6 vCPU-hours."]}}